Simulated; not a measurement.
{"formula": "KLu(SO4)2", "space_group": "R-3", "property": "orbital make-up of the electronic states", "method": {"name": "r²SCAN, with Löwdin's projections of the states", "program": "our DFT code", "known_error": "In our tests on 61 crystals, our DFT code and VASP agreed within 0.05 eV on a centre and 1 point on a share nine times in ten, but another choice of orbitals often changes a share by 10 to 60% of itself, and typically moves a centre by 0.1 eV, or by 0.3 for an early metal's d and 0.7 for a metal's p."}, "notes": ["Our DFT code projects the states on free atoms' orbitals, made orthogonal by Löwdin's method, and our own script averages over energy, so counts and shares are approximate.", "A shell's centre is the mean energy of the middle 80% of its filled states, over all its element's atoms, and its marks are the means around their 10% and 90% points. Its count includes its share of the bonds, so a formally empty shell has one too.", "What a shell has below the lowest energy that is counted, as in the 2s bands of N, O and F, is left out, so its count can be short.", "Energies are from the valence-band top, and states are counted down to −12 eV, or −17 for K 3p. A shell may have gaps between its marks, so its centre is a mean and needn't be a level. Weight in a distant band can pull a mark far out, and the centre too.", "The shares of the highest filled and the lowest empty state are means over any states that are degenerate with them. Those within 0.3 eV can differ, since a flatter band nearby can outweigh that state.", "The d shell of Lu is wide enough to take in part of the neighbours' states, so its weight in the filled states can be too high.", "r²SCAN puts Lu's filled 4f levels too high, so their centre is too shallow.", "These states are calculated without spin–orbit coupling, which would split Lu 4f.", "The remaining notes are on the crystal's structure and ground state.", "The gap in r²SCAN is typically 20 to 30% too narrow, by our tests."], "caution": "Some of these results are doubtful; see the notes after them.", "structure": {"cell": {"a": 5.059, "c": 23.001}, "sites": [["K", "3a", 0, 0, 0], ["Lu", "3b", 0, 0, 0.5], ["S", "6c", 0, 0, 0.2464], ["O", "6c", 0, 0, 0.3092], ["O", "18f", 0.0223, 0.2861, 0.2234]], "relaxed_in": "r²SCAN", "starting_structure": "a calculated one, made by putting other elements into a structure from the Materials Project or the Crystallography Open Database and relaxing it with the learned potential PET-OMat"}, "values": {"filled_shells": {"K 3p": {"electrons_per_atom": 6.0, "centre_eV": -10.72, "lower_mark_eV": -10.8, "upper_mark_eV": -10.7}, "Lu 5d": {"electrons_per_atom": 1.1, "centre_eV": -4.17, "lower_mark_eV": -8.2, "upper_mark_eV": -0.7}, "Lu 4f": {"electrons_per_atom": 14.0, "centre_eV": -1.8, "lower_mark_eV": -2.3, "upper_mark_eV": -1.5}, "S 3p": {"electrons_per_atom": 1.2, "centre_eV": -6.0, "lower_mark_eV": -6.7, "upper_mark_eV": -3.7}, "O 2p": {"electrons_per_atom": 4.9, "centre_eV": -2.65, "lower_mark_eV": -6.7, "upper_mark_eV": -0.2}}, "shares_within_0.3_eV_of_the_valence_band_top_percent": {"O 2p": 96, "Lu 4f": 2, "Lu 5d": 1, "the rest": 1}, "shares_within_0.3_eV_of_the_conduction_band_bottom_percent": {"Lu 5d": 6, "O 2p": 4, "the rest": 90}, "shares_of_the_highest_filled_state_percent": {"O 2p": 97, "Lu 4f": 1, "the rest": 1}, "shares_of_the_lowest_empty_state_percent": {"O 2p": 3, "the rest": 97}}, "ground_state": {"method": "r²SCAN", "program": "our DFT code", "energy_above_hull_meV_per_atom": 0, "magnetic_order": "none"}, "notes_on_the_results": {"notes": ["The highest energy at which K 3p holds most of the states is −10.64 eV, and the next band begins 1.30 eV above that.", "The rest of the states lies in shells that aren't named, such as most elements' outer s, or in no orbital, as between the atoms. At the conduction-band bottom it is so large that the named shells are a poor description. Most metals' empty p shells aren't projected on, so their neighbours' counts and shares take in part of that weight."]}, "run_times": {"this_property": ["Our DFT code, r²SCAN single point with density of states (12 atoms, 6×6×6 k-mesh, 13×13×13 k-mesh for the density of states): 11 s on 16 vCPUs (AMD EPYC)."]}}